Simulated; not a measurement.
{"what": "the N 1s, Zn 2p and O 1s XPS lines at a defect", "defect": "a vacancy of O", "passivant": "2 N in place of 2 O beside it", "place": "0.2 Å into the amorphous Al₂O₃ from interface 1, amorphous InGaZn₄O₇ under amorphous Al₂O₃", "stack": "amorphous Al₂O₃ on amorphous InGaZn₄O₇", "series": ["XPS lines: the passivants of one O vacancy (at O215, a vacancy of O) in a stack of amorphous Al₂O₃ on amorphous InGaZn₄O₇, by the passivant"], "model": "The clean cell has 273 atoms and is 11.0 × 11.0 Å in the plane. It repeats 14 Å of amorphous InGaZn₄O₇ and 11 Å of amorphous Al₂O₃, with no vacuum. The periodic stack has 14 Å of amorphous InGaZn₄O₇ and 11 Å of amorphous Al₂O₃, with two abrupt interfaces and no hydrogen. Both glasses were melted and quenched together, with walls to keep their cations from mixing, on the learned potential NEP89, and then annealed on the learned potential PET-MAD, while a restraint kept the layers from polarising along the normal. This one was chosen from 10 that r²SCAN relaxed, by their energies, gaps, built-in fields and odd coordinations. r²SCAN aged it by keeping whichever of 490 local disturbances lowered it, and relaxed its atoms and its period at a fixed area. The disorder of so small a cell leaves a built-in field of about 0.6 V/nm in the amorphous Al₂O₃, in r²SCAN. It is one model of many possible local structures.", "method": "XPS binding energies by ΔSCF in VASP 6.6.1, with plane waves to 420 eV and PAW potentials, in the screened hybrid HSE06, the meta-GGA r²SCAN and the GGA PBEsol, each self-consistent. A binding energy is the total energy with one core electron taken from one atom, less the ground state's, with the atoms held. The valence electrons relax about the hole. The hole is spherical and has no spin, and the other core electrons are frozen, so there are no multiplets, spin–orbit splittings, satellites or widths. The structures were relaxed beforehand in our DFT code's HSE06. The runs have the one k-point (¼, ¼, ¼). The electron leaves the cell, and the hole's periodic images are removed by this study's own solution of Komsa and Pasquarello's model, with the layers' calculated optical permittivities. That leaves a lone hole at its nearest interface, with the thick layer on each side going on for ever, and with any layer of under 8.5 Å between them as it is. No layer has free carriers. The defect has the lowest form that a search found near its site, from starts that were built by rule or proposed by learned potentials. It's named as it was built, and its bonds show what it became. Only a few of the added and near atoms have a hole. Most near ones were picked for a bond to an added atom or for the largest change of their potential in our DFT code, so they aren't typical. Each charge has the spin that a search for lower electronic states found in our DFT code, and keeps it with the hole. Of the charges that stayed at the defect, those given are up to three that HSE06 has lowest as the Fermi level crosses the upper half of the gap of amorphous InGaZn₄O₇, with the one at its top, and the neutral one of a bare O vacancy. None under −4 was tried, and those over +4 only for some impurities and added protons. The defect's own images are removed by that model too, with static permittivities, and its cell is lined up with the clean stack at the far atoms. The PAW files are Al_GW, Ga_d, In_d, N, O and Zn. VASP's warning from BRMIX comes once, as a charged cell's run starts from neutral atoms' densities, and is harmless there. Where mixing didn't settle, a run went on by direct minimisation, and any error from FEXCP is that first try's.", "known_errors": "Against measurements, this study's HSE06 values (r²SCAN's at metals) were off on average by 0.32 eV (28.4%) in 55 shifts of atoms at interfaces or defects (with the right sign in 50 of the 51 of 0.3 eV or more), 0.33 eV (12.1%) in 16 shifts between layers (with the right sign in 16 of the 16 of 0.3 eV or more) and 0.42 eV (42% of a typical shift of 1 eV) in 38 lines counted from another element's or from a metal's Fermi level. Our marks are 25% with nine right signs in ten for each of the first two groups, and 0.5 eV for the third. By those, the first misses. Without GeO₂'s values, whose miss led us to change Ge's PAW file, the first group was 0.29 eV (26.6%) off, and the first misses. 49 more measured values have no calculated one. A measured peak's assignment to a bonding is itself often inferred, and some were measured on another shell, as Ga's and Ge's 3d. Of the shifts in the first two groups, O's 12 were 0.50 eV (32.1%) off. As a test of the frozen core, HSE06's shifts between gas molecules were set against all-electron ΔSCF in PySCF: N 1s was, on average over 5 shifts, 0.07 eV (2%) off; Zn 2p was, on average over 2 shifts, 0.07 eV (5%) too small; O 1s was, on average over 15 shifts, 0.02 eV (1%) off. In r²SCAN, a cell of twice the area moved six shifts in three clean stacks by up to 0.04 eV (4% of a shift of 1 eV), and a 4 × 4 mesh of k-points by up to 0.01. A shift between two layers includes this model's interface dipole. Its error can only be judged from the band offsets, which have the functional's own error too. Over this study's defects the size checks average 0.02, 0.03 and 0.07 eV at charges 0, ±1 and ±2 (about 9, 3 and 6% of the initial-state changes), though far-reaching forms have none. At ±3 and ±4, where few have one, the correction for the defect's images averages 0.4 eV (25%). No higher charge has one, so those are the least sure. ", "notes": ["With the defect in charge +3, N274 lies 1.3 Å from the site of O222, on which it was put; 15 bonds beyond the defect's own atoms have formed or broken, so the changes include a rearrangement of the stack.", "With the defect in charge +2, 11 bonds beyond the defect's own atoms have formed or broken, so the changes include a rearrangement of the stack.", "With the defect in charge 0, N274 lies 1.3 Å from the site of O222, on which it was put; 11 bonds beyond the defect's own atoms have formed or broken, so the changes include a rearrangement of the stack.", "An unpaired electron splits the lines of the atoms that it lies on, and the values are of the mean.", "No value is given where it wasn't run, as r²SCAN's hole had drawn electrons into an empty level. That is so in HSE06 for N275 in charge +3.", "No value is given where the hole pulls an empty level under the filled ones, and draws electrons into it, which sudden photoemission need not do. That is so in r²SCAN and PBEsol for N275 in charge +3."], "conventions": "A shift is positive where the binding energy is higher, and counts from a layer's mean line in the clean stack: Zn 2p and O 1s from that of the amorphous InGaZn₄O₇ and O 1s from that of the amorphous Al₂O₃. A mean line is that of the layer's regular inner atoms, with their mean initial state and the mean screening of up to three of them. A shift's initial-state part is that of the core's Kohn–Sham level in the ground state, and its final-state part is the rest, which comes from how the hole is screened. Where both layers have an element, each atom's shift counts from the layer in which it lies. No shift between the two layers is given, since this model's interface dipole is probably far from a real stack's. Each binding energy is calculated as a difference from the same line in a gas, and put on an absolute scale by the measured N 1s at 405.56 eV in NH₃ (as given in Huang, J. Chem. Theory Comput., 20, 7990, 2024), Zn 2p₃/₂ at 1029.1 eV in Zn (as given in J. Chem. Phys., 68, 696, 1978) and O 1s at 539.9 eV in H₂O (as given in Huang, J. Chem. Theory Comput., 20, 7990, 2024). A shift uses no measured value. The valence edge of amorphous InGaZn₄O₇ is its bulk's, at the layer's middle in the clean stack, in each functional's own bands, and a crystal's includes spin–orbit coupling. Its distance from this cell's last filled level is our DFT code's, with r²SCAN's for PBEsol. A measurement from the Fermi level is higher by that level's height over the edge. An IAO charge is an atom's charge in our DFT code's intrinsic atomic orbitals, in HSE06, without the hole. Atoms keep their numbers in the clean stack. A depth counts from the plane that divides two layers, which an interface's own atoms can lie on either side of. Interface 1 is amorphous InGaZn₄O₇ under amorphous Al₂O₃. Interface 2 is amorphous InGaZn₄O₇ over amorphous Al₂O₃. Added atoms follow the last. A change is an atom's binding energy with the defect, less its own in the clean stack. Places in Å count from the defect's centre, with z across the layers. In the model of the images the defect is three Gaussian charges of either sign, at that centre and 4 Å above and below it, which add up to its own and are fitted to the far atoms' levels.", "mean_lines_of_the_clean_stack": [{"line": "Zn 2p", "layer": "amorphous InGaZn₄O₇", "inner_atoms": 23, "of_which_a_hole_counts_in_the_mean": 3, "shift_eV": "the zero", "Zn 2p₃/₂ binding energy from the valence edge of amorphous InGaZn₄O₇, eV": {"HSE06": 1019.21, "r²SCAN": 1019.88, "PBEsol": 1019.96}, "standard_deviation_of_their_initial_state_shifts_in_PBEsol_eV": 0.23, "slope_of_the_layer's_initial_state_shifts_along_z_in_PBEsol_eV_per_nm": -0.35, "part of the line that is screening by the other layers, in the continuum model, eV": 0.03}, {"line": "O 1s", "layer": "amorphous InGaZn₄O₇", "inner_atoms": 42, "of_which_a_hole_counts_in_the_mean": 3, "shift_eV": "the zero", "O 1s binding energy from the valence edge of amorphous InGaZn₄O₇, eV": {"HSE06": 527.95, "r²SCAN": 528.76, "PBEsol": 529.07}, "standard_deviation_of_their_initial_state_shifts_in_PBEsol_eV": 0.35, "slope_of_the_layer's_initial_state_shifts_along_z_in_PBEsol_eV_per_nm": -0.35, "part of the line that is screening by the other layers, in the continuum model, eV": 0.03}, {"line": "O 1s", "layer": "amorphous Al₂O₃", "inner_atoms": 34, "of_which_a_hole_counts_in_the_mean": 3, "shift_eV": "the zero", "standard_deviation_of_their_initial_state_shifts_in_PBEsol_eV": 0.35, "slope_of_the_layer's_initial_state_shifts_along_z_in_PBEsol_eV_per_nm": 0.39, "part of the line that is screening by the other layers, in the continuum model, eV": -0.05}], "the_same_atoms_in_the_clean_stack": [{"atom": "Zn52", "place": "1.3 Å into the amorphous InGaZn₄O₇ from interface 1", "bonds_angstrom": {"O123": 1.932, "O118": 1.979, "O259": 2.004, "O215": 2.008}, "iao_charge": 1.5, "Zn 2p shift, eV": {"HSE06": 0.24, "r²SCAN": 0.25, "PBEsol": 0.28}, "parts_of_PBEsol's_shift_eV": {"initial_state": 0.17, "final_state": 0.11}}, {"atom": "O203", "place": "0.2 Å into the amorphous Al₂O₃ from interface 1", "bonds_angstrom": {"Al185": 1.7, "Zn24": 1.925, "Zn34": 1.957}, "bond_angles_degrees": [92, 100, 141], "iao_charge": -1.16, "parts_of_PBEsol's_shift_eV": {"initial_state": -0.43, "final_state": -0.58}}], "with_the_defect": [{"charge": "+3", "net_spin_moment_mu_B": 1, "hirshfeld_spins_in_dft's_HSE06": {"O70": 0.14, "N275": 0.67}, "place": "1.3 Å into the amorphous Al₂O₃ from interface 1", "new_bonds_angstrom": {"Ga4–O114": 2.04, "Ga4–N274": 1.97, "Zn34–O143": 2.11, "Zn34–N274": 1.99, "Zn38–O77": 2.05, "O70–N275": 1.36, "O73–Al168": 1.92, "O87–Al192": 2.09, "O142–Al166": 1.91, "Al162–O203": 1.81, "Al162–N274": 1.94, "Al164–O230": 1.87, "Al164–N275": 1.99, "Al168–N274": 1.84, "Al168–N275": 1.91, "Al181–O246": 1.99, "Al188–O211": 2.13}, "broken_bonds_angstrom": {"Ga3–O77": 2.66, "Ga9–O104": 2.56, "Zn24–O203": 2.41, "Zn38–O269": 3.43, "Zn56–O121": 2.59, "Zn63–O142": 3.36, "O70–Al168": 2.71, "O73–Al162": 3.25, "Al167–O230": 2.69}, "atoms_with_a_hole": [{"atom": "N274", "which": "added", "place": "1.2 Å into the amorphous Al₂O₃ from interface 1", "bonds_angstrom": {"Al168": 1.845, "Al162": 1.942, "Ga4": 1.97, "Zn34": 1.995}, "iao_charge": -1.15, "N 1s binding energy on a scale that puts the mean O 1s line of the amorphous Al₂O₃ at 531 eV, eV": {"HSE06": 397.68, "r²SCAN": 397.49, "PBEsol": 397.62}}, {"atom": "N275", "which": "added", "place": "2.4 Å into the amorphous Al₂O₃ from interface 1", "bonds_angstrom": {"O70": 1.361, "Al168": 1.914, "Al164": 1.992}, "bond_angles_degrees": [111, 114, 127], "iao_charge": -0.3}, {"atom": "Zn52", "which": "3.1 Å from the defect's centre", "place": "1.6 Å into the amorphous InGaZn₄O₇ from interface 1", "bonds_angstrom": {"O123": 1.856, "O118": 1.877, "O259": 1.949}, "bond_angles_degrees": [103, 119, 137], "iao_charge": 1.47, "Zn 2p shift, eV": {"HSE06": 1.34, "r²SCAN": 1.3, "PBEsol": 1.26}, "parts_of_PBEsol's_shift_eV": {"initial_state": 1.4, "final_state": -0.14}, "change_eV": {"HSE06": 1.11, "r²SCAN": 1.05, "PBEsol": 0.98}, "parts_of_PBEsol's_change_eV": {"initial_state": 1.23, "final_state": -0.25}}, {"atom": "O203", "which": "4.1 Å from the defect's centre", "place": "0.6 Å into the amorphous Al₂O₃ from interface 1", "bonds_angstrom": {"Al185": 1.78, "Al162": 1.808, "Zn34": 2.2}, "bond_angles_degrees": [91, 93, 109], "iao_charge": -1.04, "O 1s shift, eV": {"HSE06": 0.56, "r²SCAN": 0.5, "PBEsol": 0.45}, "parts_of_PBEsol's_shift_eV": {"initial_state": 1.03, "final_state": -0.58}, "change_eV": {"HSE06": 1.64, "r²SCAN": 1.58, "PBEsol": 1.46}, "parts_of_PBEsol's_change_eV": {"initial_state": 1.45, "final_state": 0.01}}], "near_atoms_angstrom": {"Al168": [-0.53, 0.06, 1.09], "N274": [-0.85, -1.33, -0.07], "N275": [0.95, 1.28, 1.11], "O228": [-1.91, 1.11, 0.76], "Ga4": [0.56, -2.32, -1.02], "O70": [0.53, 2.54, 0.81], "O118": [1.39, 1.74], "O73": [0.14, -0.98, 2.56], "Zn34": [-2.2, -0.84, -1.46], "Zn38": [2.57, 0.25, -1.57], "O115": [1.74, -2.47, 0.48], "Zn52": [0.06, 1.32, -2.86], "O77": [1.96, -1.63, -2.13], "O230": [2.84, -0.53, 1.65], "Al162": [-2.0, -2.65, 0.77], "Al164": [2.55, 1.21, 2.29], "Al166": [3.27, -0.66], "O248": [-0.82, -2.82, -2.4], "O203": [-3.08, -2.69, -0.68], "Al194": [0.31, 3.52, 2.47], "O209": [1.64, 2.55, 3.18]}, "PBEsol's initial-state changes of the near atoms' lines, with no hole, eV": {"Al168 2p": 0.6, "O228 1s": 1.31, "Ga4 2p": -0.06, "O70 1s": 2.71, "O118 1s": 0.76, "O73 1s": 1.46, "Zn34 2p": 1.3, "Zn38 2p": 0.43, "O115 1s": -0.51, "Zn52 2p": 1.23, "O77 1s": 0.58, "O230 1s": 0.82, "Al162 2p": 1.08, "Al164 2p": 0.39, "Al166 2p": 1.25, "O248 1s": -0.08, "O203 1s": 1.45, "Al194 2p": 1.37, "O209 1s": 0.81}}, {"charge": "+2", "net_spin_moment_mu_B": 0, "Fermi levels at which our DFT code's HSE06 has it lowest of the charges that stayed at the defect, in eV over the valence edge of amorphous InGaZn₄O₇ where that layer comes nearest, in a gap of 2.47 eV": [1.62, 1.95], "place": "1.2 Å into the amorphous Al₂O₃ from interface 1", "new_bonds_angstrom": {"Ga4–O114": 2.02, "Ga4–N274": 1.95, "Zn34–O143": 2.12, "Zn34–N274": 1.99, "Zn38–O77": 2.09, "Zn38–N275": 2.19, "O70–N275": 1.5, "O73–Al168": 1.97, "O87–Al192": 2.03, "O142–Al166": 1.94, "Al162–O203": 1.83, "Al162–N274": 1.91, "Al164–O230": 2.07, "Al164–N275": 1.94, "Al168–N274": 1.86, "Al168–N275": 1.88, "Al181–O246": 2.0}, "broken_bonds_angstrom": {"Ga3–O77": 2.66, "Zn34–O203": 2.32, "Zn38–O102": 2.62, "Zn38–O269": 3.71, "Zn63–O142": 3.35, "O70–Al168": 2.6, "O73–Al162": 3.27}, "atoms_with_a_hole": [{"atom": "N274", "which": "added", "place": "1.3 Å into the amorphous Al₂O₃ from interface 1", "bonds_angstrom": {"Al168": 1.865, "Al162": 1.909, "Ga4": 1.946, "Zn34": 1.987}, "iao_charge": -1.15, "N 1s binding energy on a scale that puts the mean O 1s line of the amorphous Al₂O₃ at 531 eV, eV": {"HSE06": 397.46, "r²SCAN": 397.28, "PBEsol": 397.44}}, {"atom": "N275", "which": "added", "place": "2.1 Å into the amorphous Al₂O₃ from interface 1", "bonds_angstrom": {"O70": 1.498, "Al168": 1.882, "Al164": 1.943, "Zn38": 2.195}, "iao_charge": -0.74, "N 1s binding energy on a scale that puts the mean O 1s line of the amorphous Al₂O₃ at 531 eV, eV": {"HSE06": 398.81, "r²SCAN": 398.64, "PBEsol": 398.77}}, {"atom": "Zn52", "which": "3.4 Å from the defect's centre", "place": "1.8 Å into the amorphous InGaZn₄O₇ from interface 1", "bonds_angstrom": {"O123": 1.863, "O118": 1.881, "O259": 1.94}, "bond_angles_degrees": [105, 120, 134], "iao_charge": 1.47, "Zn 2p shift, eV": {"HSE06": 0.82, "r²SCAN": 0.81, "PBEsol": 0.81}, "parts_of_PBEsol's_shift_eV": {"initial_state": 0.92, "final_state": -0.11}, "change_eV": {"HSE06": 0.58, "r²SCAN": 0.56, "PBEsol": 0.54}, "parts_of_PBEsol's_change_eV": {"initial_state": 0.74, "final_state": -0.2}}, {"atom": "O203", "which": "4.1 Å from the defect's centre", "place": "0.6 Å into the amorphous Al₂O₃ from interface 1", "bonds_angstrom": {"Al185": 1.786, "Al162": 1.827, "Zn24": 2.108}, "bond_angles_degrees": [109, 118, 132], "iao_charge": -1.05, "O 1s shift, eV": {"HSE06": 0.66, "r²SCAN": 0.6, "PBEsol": 0.56}, "parts_of_PBEsol's_shift_eV": {"initial_state": 1.11, "final_state": -0.55}, "change_eV": {"HSE06": 1.73, "r²SCAN": 1.68, "PBEsol": 1.57}, "parts_of_PBEsol's_change_eV": {"initial_state": 1.53, "final_state": 0.04}}], "near_atoms_angstrom": {"Al168": [-0.49, 0.18, 1.15], "N274": [-1.24, 0.04], "N275": [1.13, 1.11, 0.93], "Zn38": [2.05, 0.4, -0.93], "O228": [-1.93, 1.2, 0.8], "Ga4": [0.43, -2.21], "Zn34": [-2.19, -0.66, -1.41], "O70": [0.61, 2.51, 0.77], "O73": [0.11, -0.92, 2.66], "O115": [1.68, -2.29, 0.6], "O77": [1.72, -1.38, -1.96], "O118": [1.36, 2.01, -1.77], "Al162": [-2.07, -2.57, 0.86], "Zn52": [0.06, 1.54, -3.04], "Al164": [2.48, 1.25, 2.32], "O248": [-0.92, -2.68, -2.33], "Al166": [1.53, 3.39, -0.6], "O230": [3.11, -0.69, 2.01], "O203": [-3.17, -2.61, -0.6], "Al194": [0.25, 3.48, 2.42], "O209": [1.57, 2.6, 3.2]}, "PBEsol's initial-state changes of the near atoms' lines, with no hole, eV": {"Al168 2p": 0.41, "Zn38 2p": 0.21, "O228 1s": 1.1, "Ga4 2p": -0.38, "Zn34 2p": 1.3, "O70 1s": 1.76, "O73 1s": 1.18, "O115 1s": -0.54, "O77 1s": 0.03, "O118 1s": 0.25, "Al162 2p": 0.93, "Zn52 2p": 0.74, "Al164 2p": 0.21, "O248 1s": -0.22, "Al166 2p": 0.83, "O230 1s": 0.94, "O203 1s": 1.53, "Al194 2p": 0.89, "O209 1s": 0.34}}, {"charge": "0", "net_spin_moment_mu_B": 0, "Fermi levels at which our DFT code's HSE06 has it lowest of the charges that stayed at the defect, in eV over the valence edge of amorphous InGaZn₄O₇ where that layer comes nearest, in a gap of 2.47 eV": [1.95, 2.47], "place": "1.3 Å into the amorphous Al₂O₃ from interface 1", "new_bonds_angstrom": {"Ga4–O114": 2.04, "Ga4–N274": 1.94, "In14–O249": 2.48, "Zn34–N274": 1.93, "Zn38–O77": 2.12, "Zn38–N275": 2.04, "O87–Al164": 2.12, "O142–Al166": 2.02, "Al162–N274": 1.95, "Al164–N275": 1.85, "Al168–N274": 2.03, "Al168–N275": 1.87, "Al181–N275": 1.91}, "broken_bonds_angstrom": {"Ga3–O77": 2.41, "In22–O96": 2.62, "Zn34–O248": 2.62, "Zn38–O102": 2.67, "Zn38–O269": 3.75, "Zn63–O142": 3.56, "O101–Al146": 2.4, "Al149–O257": 2.61}, "atoms_with_a_hole": [{"atom": "N274", "which": "added", "place": "1.2 Å into the amorphous Al₂O₃ from interface 1", "bonds_angstrom": {"Zn34": 1.925, "Ga4": 1.941, "Al162": 1.948, "Al168": 2.027}, "iao_charge": -1.13, "N 1s binding energy on a scale that puts the mean O 1s line of the amorphous Al₂O₃ at 531 eV, eV": {"HSE06": 396.71, "r²SCAN": 396.56, "PBEsol": 396.77}}, {"atom": "N275", "which": "added", "place": "2.4 Å into the amorphous Al₂O₃ from interface 1", "bonds_angstrom": {"Al164": 1.85, "Al168": 1.874, "Al181": 1.907, "Zn38": 2.042}, "iao_charge": -1.22, "N 1s binding energy on a scale that puts the mean O 1s line of the amorphous Al₂O₃ at 531 eV, eV": {"HSE06": 395.68, "r²SCAN": 395.55, "PBEsol": 395.79}}, {"atom": "Zn52", "which": "3.3 Å from the defect's centre", "place": "1.6 Å into the amorphous InGaZn₄O₇ from interface 1", "bonds_angstrom": {"O118": 1.864, "O123": 1.866, "O259": 1.934}, "bond_angles_degrees": [104, 121, 134], "iao_charge": 1.47, "Zn 2p shift, eV": {"HSE06": 0.67, "r²SCAN": 0.66, "PBEsol": 0.65}, "parts_of_PBEsol's_shift_eV": {"initial_state": 0.82, "final_state": -0.17}, "change_eV": {"HSE06": 0.44, "r²SCAN": 0.41, "PBEsol": 0.37}, "parts_of_PBEsol's_change_eV": {"initial_state": 0.65, "final_state": -0.28}}, {"atom": "O203", "which": "4.3 Å from the defect's centre", "place": "0.1 Å into the amorphous Al₂O₃ from interface 1", "bonds_angstrom": {"Al185": 1.711, "Zn24": 1.896, "Zn34": 1.93}, "bond_angles_degrees": [96, 104, 140], "iao_charge": -1.18, "parts_of_PBEsol's_shift_eV": {"initial_state": -0.29, "final_state": -0.62}, "change_eV": {"HSE06": 0.12, "r²SCAN": 0.11, "PBEsol": 0.1}, "parts_of_PBEsol's_change_eV": {"initial_state": 0.13, "final_state": -0.03}}], "near_atoms_angstrom": {"Al168": [-0.41, 0.98, 0.7], "N274": [-0.98, -0.82, -0.04], "N275": [1.37, 0.54, 1.08], "Zn38": [1.98, 0.48, -0.87], "Ga4": [0.28, -1.97, -0.97], "O228": [-2.13, 1.43, 0.72], "O115": [1.53, -2.13, 0.54], "O118": [2.03, -1.62], "Zn34": [-2.44, -0.52, -1.26], "Al181": [1.68, -1.1, 2.0], "Al162": [-1.5, -1.9, 1.49], "O70": [-0.02, 2.77, 0.74], "O77": [1.58, -1.19, -2.11], "O73": [-0.31, -1.17, 2.64], "Zn52": [-0.33, 1.58, -2.89], "Al164": [2.29, 1.85, 2.02], "O248": [-1.08, -2.43, -2.42], "O230": [3.57, -1.0, 1.92], "O203": [-3.53, -2.11, -1.16], "Al186": [4.24, 0.0, 0.73], "O261": [4.01, 1.41], "O206": [2.72, 0.83, 3.64]}, "PBEsol's initial-state changes of the near atoms' lines, with no hole, eV": {"Al168 2p": -0.46, "Zn38 2p": -0.21, "Ga4 2p": -0.77, "O228 1s": 0.22, "O115 1s": -1.17, "O118 1s": 0.05, "Zn34 2p": 0.57, "Al181 2p": -0.66, "Al162 2p": 0.33, "O70 1s": -0.71, "O77 1s": -0.06, "O73 1s": 0.08, "Zn52 2p": 0.65, "Al164 2p": -0.53, "O248 1s": -0.71, "O230 1s": -0.45, "Al186 2p": -0.45, "O261 1s": -0.77, "O206 1s": -0.29}}], "agreement_of_the_functionals_on_the_changes": {"margin": 0.1, "all methods": {"on_each_atom's_sign": {"agree": 5, "disagree": 0, "too_close_to_tell": 1}, "on_each_pair's_order": {"agree": 14, "disagree": 0, "too_close_to_tell": 1}}, "r²SCAN against HSE06": {"on_each_atom's_sign": {"agree": 6, "disagree": 0}, "on_each_pair's_order": {"agree": 14, "disagree": 0, "too_close_to_tell": 1}, "mean_difference": -0.0383, "mean_absolute_difference_as_percent_of_the_mean_size": 4.1, "mean_absolute_difference_in_changes_between_atoms_as_percent_of_their_mean_size": 3.2}, "PBEsol against HSE06": {"on_each_atom's_sign": {"agree": 5, "disagree": 0, "too_close_to_tell": 1}, "on_each_pair's_order": {"agree": 14, "disagree": 0, "too_close_to_tell": 1}, "mean_difference": -0.1, "mean_absolute_difference_as_percent_of_the_mean_size": 10.7, "mean_absolute_difference_in_changes_between_atoms_as_percent_of_their_mean_size": 10.0}}, "median minutes for one hole on 32 CPUs, with each functional starting from the last one's orbitals": {"PBEsol": 8.0, "r²SCAN": 6.5, "HSE06": 58.2}, "run_times": ["single points of the ground state in VASP, in PBEsol, then r²SCAN, then HSE06, 4 runs (272 to 273 atoms): 5,150 to 13,595 s each on 32 vCPUs (AMD EPYC, Intel Xeon).", "single points with a core hole in VASP, in PBEsol, then r²SCAN, then HSE06, 22 runs (272 to 273 atoms): 3,337 to 10,407 s each on 32 vCPUs (AMD EPYC, Intel Xeon).", "single points with a core hole in VASP, in PBEsol, then r²SCAN (272 atoms): 2,381 s on 32 vCPUs (AMD EPYC)."]}